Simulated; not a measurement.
{"formula": "Bi4CuTe7", "space_group": "P-3m1", "property": "electric field gradients and quadrupole couplings", "method": {"name": "r²SCAN+rVV10", "program": "dft", "known_error": "In our tests on 74 crystals, 83 quadrupole couplings of various elements lay typically 10% from the measured ones, and within 25% four times in five, though small ones can be far off."}, "notes": ["The gradients are for atoms at rest. Vzz is the tensor's principal value of largest size. A coupling is the size of eQVzz/h, for the isotope's tabulated quadrupole moment Q (Stone, IAEA, INDC(NDS)-0833, 2021, and for Bi arXiv:2503.19488). A site's number counts its element's sites in the structure's order. The gradients are calculated with harder PAW data than usual, which can change the gradients at elements other than Bi by about a tenth.", "Spin–orbit coupling is left out, which can move the gradients at and beside Bi and Te. In our tests it moved some heavy elements' by next to nothing, and Bi's in Bi₂Se₃ by over half."], "caution": "Some of these results are doubtful; see the notes after them.", "structure": {"cell": {"a": 4.301, "c": 24.067}, "sites": [["Bi", "2d", "1/3", "2/3", 0.1424], ["Bi", "2d", "1/3", "2/3", 0.4134], ["Cu", "1a", 0, 0, 0], ["Te", "1b", 0, 0, 0.5], ["Te", "2c", 0, 0, 0.2162], ["Te", "2d", "1/3", "2/3", 0.6597], ["Te", "2d", "1/3", "2/3", 0.9424]], "relaxed_in": "r²SCAN+rVV10", "starting_structure": "a calculated one from the Alexandria database"}, "values": {"sites": {"Bi1": {"Vzz_1e21_V_per_m2": 3.36, "asymmetry": 0.0, "Vzz_axis": "along c", "isotope": "209Bi", "quadrupole_coupling_size_MHz": 34.2, "highest_NQR_line_MHz": 5.71}, "Bi2": {"Vzz_1e21_V_per_m2": 5.65, "asymmetry": 0.0, "Vzz_axis": "along c", "isotope": "209Bi", "quadrupole_coupling_size_MHz": 57.7, "highest_NQR_line_MHz": 9.62}, "Cu": {"Vzz_1e21_V_per_m2": null}, "Te1": {"Vzz_1e21_V_per_m2": 14.3, "asymmetry": 0.0}, "Te2": {"Vzz_1e21_V_per_m2": null}, "Te3": {"Vzz_1e21_V_per_m2": null}, "Te4": {"Vzz_1e21_V_per_m2": 2.44, "asymmetry": 0.0}}}, "ground_state": {"method": "r²SCAN+rVV10", "program": "dft", "energy_above_hull_meV_per_atom": 57, "magnetic_order": "none"}, "notes_on_the_results": {"notes": ["In 10²¹ V/m², Vzz comes out as +0.25 (asymmetry 0.00) at Cu, +0.31 (asymmetry 0.00) at Te2 and +0.39 (asymmetry 0.00) at Te3. That isn't given as a value, since it changes much with the k-points.", "By Löwdin's projections, Bi1's p orbital along the axis of Vzz holds 0.87 electrons, and the two across it 0.89 each on average; Bi2's p orbital along the axis of Vzz holds 0.86 electrons, and the two across it 0.88 each on average. These counts move charge from anions to cations, so they compare only between sites with like neighbours, and to about 0.03 electron. In our tests an imbalance of under 0.2 electron followed the gradient poorly.", "At Te1 and Te4, a coarser mesh of k-points may change the gradient by up to a quarter, or by 0.04 × 10²¹ V/m² where it is small.", "The remaining notes are on the crystal's structure and ground state.", "The ground state's Fermi level lies about 0.2 eV below a gap of about 0.7 eV, with 1 hole between them for every 12 atoms."]}, "run_times": {"this_property": ["r²SCAN+rVV10 single point with electric field gradients, 2 runs (12 atoms, 800 eV cutoff): 37 s (288 k-points) and 52 s (576 k-points) on 16 vCPUs.", "r²SCAN+rVV10 single point (12 atoms, 288 k-points): 26 s on 16 vCPUs (Intel Xeon).", "Together these used 31 vCPU-minutes."]}}